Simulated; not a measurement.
{"formula": "CaGa2O4", "space_group": "P2_1/c", "property": "point defect", "of": {"defect": "La on Ca's site", "site": ["Ca", "4e", -0.0009, 0.2127, 0.1297]}, "method": {"name": "HSE06 supercell at one k-point, with the atoms held where r²SCAN left them after a search in PBEsol, and corrected for its size", "program": "VASP 6.6.1, with our DFT code for the band gap and the permittivities, and pydefect 0.10.1 for the correction", "known_error": "Twenty donors' levels were 0.13 eV from measured ones on average, but the eight deeper than 0.1 eV were 0.3 off and the worst 1.2."}, "notes": ["Charges from +1 to −1 were calculated, in a supercell of 112 atoms whose images lie 11.9 Å apart. There, at one mean-value k-point, away from Γ, VASP relaxed eleven defect structures with PBEsol, and then, with r²SCAN, the best at each charge that the defect held. A relaxation stops, often at its first step in the second functional, once it is predicted to gain under 4 meV more in the first or 8 meV in the second, and that gain is counted. One that runs out of steps may have up to 50 meV left. The size correction (after Kumagai and Oba) uses a static permittivity of 9.2 to 11.5 by axis. Of two sites it is on the one that is lowest at a charge of +1, by 0.03 eV in PBEsol. Its other charges were started only there, and on another site its levels may differ.", "Only the nearest neighbours are listed, so longer bonds may be left out.", "The remaining notes are on the crystal's structure and ground state.", "The gap in r²SCAN is typically 20 to 30% too narrow, by our tests."], "caution": "Some of these results are doubtful; see the notes after them.", "values": {"host_band_gap_eV": 4.88, "stable_charges": [1, 0], "transition_levels": [{"charges": "+1/0", "above_valence_band_eV": 4.83, "below_conduction_band_eV": 0.05, "kind": "shallow donor"}]}, "structure": {"cell": {"a": 7.967, "b": 8.807, "c": 10.588, "beta": 94.86}, "sites": [["Ca", "4e", -0.0009, 0.2127, 0.1297], ["Ca", "4e", 0.4615, 0.236, 0.1468], ["Ga", "4e", 0.1749, 0.554, 0.1392], ["Ga", "4e", 0.2356, 0.059, 0.3698], ["Ga", "4e", 0.2898, 0.6096, 0.6177], ["Ga", "4e", 0.3011, 0.0951, 0.8907], ["O", "4e", 0.029, 0.5285, 0.825], ["O", "4e", 0.1362, 0.7426, 0.0702], ["O", "4e", 0.2085, 0.0703, 0.044], ["O", "4e", 0.2317, 0.2454, 0.2856], ["O", "4e", 0.2753, 0.0848, 0.5411], ["O", "4e", 0.2752, 0.587, 0.303], ["O", "4e", 0.3723, 0.5633, 0.7819], ["O", "4e", 0.4871, 0.6639, 0.5525]], "relaxed_in": "r²SCAN", "starting_structure": "a measured one from the Crystallography Open Database"}, "ground_state": {"method": "r²SCAN", "program": "our DFT code", "energy_above_hull_meV_per_atom": 1, "magnetic_order": "none"}, "notes_on_the_results": {"notes": ["VASP then ran HSE06 on two of the defect's structures and on the perfect cell, with the atoms held. Those are the states that were stable in r²SCAN or might become so, with any other spin that lay lowest in PBEsol but that neither of the two could hold, and the hybrid hasn't tested any other charge. The valence-band top is the perfect cell's highest level, moved by r²SCAN's step from its k-point to the true top, and the gap of 4.9 eV is HSE06's by our DFT code.", "As the Fermi level rises through the gap, the defect's charge goes from +1 to 0. (+1/0) is shallow: no deeper state of its electron was found, and a hydrogen-like model with a calculated band mass of 0.38 free-electron masses binds it by roughly 0.047 eV. No negative state was found to be stable in the gap.", "Counting from the valence-band top, the study from r²SCAN's energies, in the same gap, has (+1/0) shallow, about 0.047 eV from the conduction-band bottom by a hydrogen-like model.", "At a charge of +1, it has 6 O at 2.39 to 2.77 Å, where Ca had 6 O at 2.33 to 2.96 Å.", "In HSE06 some of the charge is in a band at a charge of 0, so that state is left out.", "Where La has a partly filled d or f shell, its levels are less sure, since its structures and spins come from semilocal functionals, and a hybrid too can misplace such a shell. At a charge of −1 the extra electrons spread widely from each of the search's usual starting structures that settled in PBEsol, whose conduction band lies too low. So four distorted starting structures were relaxed again at a k-point where that band lies 0.54 eV higher. None gave a settled structure with those electrons localised in the gap. A DX centre isn't ruled out.", "These further numbers aren't settled. A state at a charge of 0 isn't counted, since some of the charge is in a band. If it is counted, then by HSE06's own states, at +1 and 0, (+1/0) lies 0.29 eV inside the conduction band. The energy of so spread an electron depends on the cell. At its one k-point, the perfect crystal's lowest empty level lies 0.51 eV above the conduction-band bottom, and the electron gains up to 0.09 eV by exchange with itself.", "A shallow level's depth isn't the hybrid's own, since the model takes its mass and permittivity from the study in r²SCAN. HSE06 often makes so wide a gap too narrow, by a few tenths of an eV or, in the widest, by over 2 eV, so levels may lie further from one edge or both than is given, and one just inside the true gap may be missed.", "Another form of this crystal is 3 meV per atom lower, so this one may be unstable to a distortion that this supercell can't hold."]}, "run_times": {"this_property": ["Our DFT code, r²SCAN single point (56 atoms, 18 k-points): 14 s on 16 vCPUs (AMD EPYC).", "Our DFT code, HSE06 single point (56 atoms, 8 k-points): 2.6 min on 32 vCPUs (AMD EPYC).", "Our DFT code, r²SCAN single point with band energies (56 atoms, 36 k-points, bands at 4 k-points): 22 s on 16 vCPUs (AMD EPYC).", "Our DFT code, r²SCAN DFPT Γ-point phonons, permittivity and Born charges with their ground state (56 atoms, 18 k-points, further k-points of its own for the field's response): 12 min on 16 vCPUs (AMD EPYC).", "pydefect, finite-size charge corrections, 12 runs: 2 to 3 s each on 4 vCPUs (AMD EPYC), summing to 33 s.", "Its runs, timed or not, include those on the perfect crystal, and the semilocal search for the defect's structures."]}}